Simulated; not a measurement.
{"formula": "NaH3As2O7", "space_group": "C2/m", "property": "electric field gradients and quadrupole couplings", "method": {"name": "r²SCAN", "program": "dft", "known_error": "In our tests on 74 crystals, 83 quadrupole couplings of various elements lay typically 10% from the measured ones, and within 25% four times in five, though small ones can be far off."}, "notes": ["The gradients are for atoms at rest. Vzz is the tensor's principal value of largest size. A coupling is the size of eQVzz/h, for the isotope's tabulated quadrupole moment Q (Stone, IAEA, INDC(NDS)-0833, 2021). A site's number counts its element's sites in the structure's order.", "Our tests had no ²H. Where water or a CH₃, NH₃ or NH₄ group turns, a measured coupling is an average, and can be far smaller.", "The remaining notes are on the crystal's structure and ground state.", "The gap in r²SCAN is typically 20 to 30% too narrow, by our tests."], "caution": "Some of these results are doubtful; see the notes after them.", "structure": {"cell": {"a": 11.501, "b": 9.271, "c": 6.007, "beta": 115.65}, "sites": [["Na", "4g", 0, 0.1784, 0], ["H", "4i", 0.319, 0, 0.6856], ["H", "8j", 0.1409, 0.1574, 0.5489], ["As", "4h", 0, 0.3482, 0.5], ["As", "4i", 0.2869, 0, 0.0511], ["O", "4i", 0.1508, 0, 0.072], ["O", "4i", 0.2463, 0, 0.737], ["O", "4i", 0.4105, 0, 0.5491], ["O", "8j", 0.0905, 0.2234, 0.4157], ["O", "8j", 0.1167, 0.3491, 0.8397]], "relaxed_in": "r²SCAN", "starting_structure": "a guess, made by putting other elements into another crystal's structure, and relaxing or resizing it with learned potentials"}, "values": {"sites": {"Na": {"Vzz_1e21_V_per_m2": -0.93, "asymmetry": 0.39, "isotope": "23Na", "quadrupole_coupling_size_MHz": 2.33, "highest_NQR_line_MHz": 1.2}, "H1": {"Vzz_1e21_V_per_m2": 2.5, "asymmetry": 0.1, "isotope": "2H", "quadrupole_coupling_size_MHz": 0.173, "highest_NQR_line_MHz": 0.134}, "H2": {"Vzz_1e21_V_per_m2": 3.8, "asymmetry": 0.11, "isotope": "2H", "quadrupole_coupling_size_MHz": 0.262, "highest_NQR_line_MHz": 0.204}, "As1": {"Vzz_1e21_V_per_m2": 11.7, "asymmetry": 0.15, "Vzz_axis": "towards a neighbouring O", "isotope": "75As", "quadrupole_coupling_size_MHz": 87.9, "highest_NQR_line_MHz": 44.1}, "As2": {"Vzz_1e21_V_per_m2": -13.5, "asymmetry": 0.22, "Vzz_axis": "along a (towards a neighbouring O)", "isotope": "75As", "quadrupole_coupling_size_MHz": 102, "highest_NQR_line_MHz": 51.3}, "O1": {"Vzz_1e21_V_per_m2": 14.9, "asymmetry": 0.07, "isotope": "17O", "quadrupole_coupling_size_MHz": 9.2, "highest_NQR_line_MHz": 2.76}, "O2": {"Vzz_1e21_V_per_m2": 12.1, "asymmetry": 0.83, "isotope": "17O", "quadrupole_coupling_size_MHz": 7.48, "highest_NQR_line_MHz": 2.04}, "O3": {"Vzz_1e21_V_per_m2": -11.2, "asymmetry": 0.71, "isotope": "17O", "quadrupole_coupling_size_MHz": 6.92, "highest_NQR_line_MHz": 1.92}, "O4": {"Vzz_1e21_V_per_m2": -13.9, "asymmetry": 0.91, "isotope": "17O", "quadrupole_coupling_size_MHz": 8.63, "highest_NQR_line_MHz": 2.32}, "O5": {"Vzz_1e21_V_per_m2": 13.4, "asymmetry": 0.79, "isotope": "17O", "quadrupole_coupling_size_MHz": 8.32, "highest_NQR_line_MHz": 2.28}}}, "ground_state": {"method": "r²SCAN", "program": "dft", "energy_above_hull_meV_per_atom": 0, "magnetic_order": "none"}, "notes_on_the_results": {"notes": ["By Löwdin's projections, As1's p orbital along the axis of Vzz holds 0.64 electrons, and the two across it 0.66 each on average; As2's p orbital along the axis of Vzz holds 0.65 electrons, and the two across it 0.66 each on average. These counts move charge from anions to cations, so they compare only between sites with like neighbours, and to about 0.03 electron. In our tests an imbalance of under 0.2 electron followed the gradient poorly.", "Where the asymmetry is near 1, Vzz's sign and axis say little."]}, "run_times": {"this_property": ["r²SCAN single point with electric field gradients (26 atoms, 147 k-points): 7 s on 16 vCPUs (Intel Xeon).", "r²SCAN single point (26 atoms, 147 k-points): 17 s on 16 vCPUs (Intel Xeon).", "Together these used 6.4 vCPU-minutes."]}}